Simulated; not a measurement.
{"formula": "Ba3In2O6", "space_group": "I4/mmm", "property": "core-level shift in X-ray photoemission", "of": {"line": "In 3d", "reference": "indium, in space group 139"}, "method": {"name": "r²SCAN without spin–orbit coupling, with a core electron taken out of one atom in a supercell of 88 atoms, and the valence electrons relaxed (ΔSCF). Our own script subtracts the reference crystal's result", "program": "VASP 6.6.1, with our DFT code and pydefect 0.10.1 for a charged supercell's images", "known_error": "In our tests on 16 lines of oxides with a gap, 11 shifts were 0.4 to 1.5 eV above the measured ones, by 1.1 on average, and the others, which were Ti's and those of the narrow-gap Bi₂O₂Se, were up to 0.8 below them."}, "notes": ["The hole leaves the supercell charged. The screening part includes a correction of +0.23 eV for its periodic images, with the electrons' permittivity of 4.1 to 4.3 that our DFT code gives in r²SCAN.", "Counted from the valence band's top, as the known error's measurements of such crystals are too, a shift tells as much of that top as of the atom's charge. Counted from the Fermi level, as most spectra are, the line would lie higher by up to that top's real distance from the conduction band. The top is r²SCAN's, whose error differs between kinds of state, so a small shift between two crystals with unlike tops may be the functional's.", "A positive shift is a higher binding energy than the reference's. The initial-state part is from the level's depth in the ground state, and the screening part is positive where the hole is screened less well than in the reference. Satellites, vibrations and surfaces are left out.", "The level's depth is from the crystal's own cell, and the screening part from two runs of the supercell with the same settings, with the hole and without. There the hole's atom is a species of its own, and the others may have softer PAW files.", "The reference was calculated at its measured structure.", "The remaining notes are on the crystal's structure and ground state.", "The gap of an oxide of Zn, Cd, In or tetravalent Sn in r²SCAN is often half the real one."], "values": {"binding_energy_from_the_valence_band_top_eV": 442.86, "binding_energy_shift_eV": -1.04, "initial_state_part_eV": -2.57, "screening_part_eV": 1.54, "counted_from": "the valence band's top", "reference_counted_from": "the Fermi level"}, "structure": {"cell": {"a": 4.203, "c": 21.653}, "sites": [["Ba", "2a", 0, 0, 0], ["Ba", "4e", 0, 0, 0.1831], ["In", "4e", 0, 0, 0.3977], ["O", "4e", 0, 0, 0.3016], ["O", "8g", 0, 0.5, 0.084]], "relaxed_in": "r²SCAN", "starting_structure": "a measured one from the Crystallography Open Database"}, "ground_state": {"method": "r²SCAN", "program": "our DFT code", "energy_above_hull_meV_per_atom": 0, "magnetic_order": "none"}, "run_times": {"this_property": ["Our DFT code, r²SCAN DFPT permittivity and Born charges with their ground state (11 atoms, 100 k-points, further k-points of its own for the field's response): 11 s on 16 vCPUs (AMD EPYC).", "pydefect, image-charge correction: 2 s on 4 vCPUs (AMD EPYC).", "Its runs, timed or not, include those on its reference."]}}